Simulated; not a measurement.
{"formula": "KScCl4", "space_group": "Pbcn", "property": "spin–orbit splittings at the band edges", "method": {"name": "r²SCAN with spin–orbit coupling", "program": "dft", "known_error": "In our tests on 11 semiconductors with no atom heavier than tellurium, r²SCAN's split-off energies were typically 5% under the measured ones (in Carrier and Wei, arXiv:cond-mat/0403409), while its gaps are usually too narrow, and its spin splittings have had only one test against measurement (Sakano et al., arXiv:1205.3005)."}, "notes": ["The bands, and so the gap, were made self-consistent with spin–orbit coupling, with no atom moved.", "The crystal has an inversion, which with time reversal keeps every level twofold, so no band's spins are split.", "The remaining notes are on the crystal's structure and ground state.", "The gap of a halide in r²SCAN+rVV10 is typically 25 to 35% too narrow, by our tests."], "values": {"r²SCAN_gap_without_the_coupling_eV": 4.41, "r²SCAN_gap_with_the_coupling_eV": 4.41, "valence_top_at": "Γ", "conduction_bottom_at": "Γ", "valence_spin_splitting_meV": 0, "valence_spin_splitting_coefficient_α_eV_Å": 0, "conduction_spin_splitting_meV": 0, "conduction_spin_splitting_coefficient_α_eV_Å": 0}, "structure": {"cell": {"a": 6.777, "b": 16.416, "c": 6.412}, "sites": [["K", "4c", 0, 0.1748, 0.25], ["Sc", "4c", 0, 0.433, 0.25], ["Cl", "8d", 0.2037, 0.4538, 0.5737], ["Cl", "8d", 0.2278, 0.3317, 0.1285]], "relaxed_in": "r²SCAN+rVV10", "starting_structure": "a guess, made by putting other elements into another crystal's structure, and relaxing or resizing it with learned potentials"}, "ground_state": {"method": "r²SCAN+rVV10", "program": "dft", "energy_above_hull_meV_per_atom": 15, "magnetic_order": "none"}, "notes_on_the_results": {"notes": ["Without the coupling, neither edge is a threefold level that lies clear of the other bands, so no split-off energy is given."]}, "run_times": {"this_property": ["r²SCAN single point (24 atoms, 18 k-points): 16 s on 4 vCPUs (Intel Xeon).", "r²SCAN single point (24 atoms, 60 k-points): 9 s on 16 vCPUs (AMD EPYC).", "r²SCAN single point with band energies (24 atoms, 18 k-points, bands at 36 k-points): 15 s on 16 vCPUs (Intel Xeon).", "r²SCAN single point with band energies (24 atoms, 18 k-points, bands at 4 k-points): 27 s on 4 vCPUs (Intel Xeon).", "r²SCAN+SOC single point with band energies (24 atoms, 18 k-points, with a search for the band edges over many further k-points): 47 s on 16 vCPUs (Intel Xeon).", "Together these used 22 vCPU-minutes."]}}